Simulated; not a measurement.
{"formula": "SrCa2IrO6", "space_group": "P2_1/c", "property": "altermagnetism and spin splitting", "method": {"name": "r²SCAN", "program": "dft", "known_error": "Its classing of a given order agreed with a second analysis for all 137 antiferromagnets in our tests, so it is as sure as the calculated order and structure."}, "notes": ["In the calculated order, spins are opposed in all of the Ir–Ir pairs at 5.57 Å and in none at 5.75 Å. The real crystal's pattern can be another.", "The values leave out spin–orbit coupling.", "The remaining notes are on the crystal's structure and ground state.", "With spin–orbit coupling a gap in r²SCAN is usually too narrow, so it needn't be nearer the real one than the gap without.", "The magnetic orders were compared without spin–orbit coupling, which is strong on Ir, and can change which is lowest.", "r²SCAN can choose the wrong magnetic order, or give one to a crystal that really has none."], "caution": "The crystal's structure or ground state is in some doubt; see the notes after the results.", "structure": {"cell": {"a": 5.574, "b": 6.012, "c": 9.799, "beta": 123.74}, "sites": [["Sr", "2a", 0, 0, 0], ["Ca", "4e", 0.2175, 0.0495, 0.7293], ["Ir", "2d", 0.5, 0, 0.5], ["O", "4e", 0.1735, 0.1617, 0.4637], ["O", "4e", 0.2518, 0.7393, 0.4052], ["O", "4e", 0.4095, 0.0891, 0.2856]], "relaxed_in": "r²SCAN", "starting_structure": "a calculated one from the Alexandria database"}, "values": {"is_altermagnet": false, "largest_spin_moment_within_a_sphere_μB": 1.18, "best_other_order_less_best_altermagnet_meV_per_magnetic_atom": -6.9}, "ground_state": {"method": "r²SCAN", "program": "dft", "energy_above_hull_meV_per_atom": 72, "magnetic_order": "antiferromagnetic"}, "notes_on_the_results": {"notes": ["It isn't an altermagnet, since a translation takes one spin's atoms to the other's, which makes the two spins' bands the same at every k-point. Of the orders that were searched, the best altermagnet lies 6.9 meV per Ir higher. That compares the best order of each sort on the structure and k-points of the search's rougher runs, and so leaves out what each gains by relaxing.", "The remaining notes are on the crystal's structure and ground state.", "The ground state's band edges weren't searched for again with spin–orbit coupling, so its gap with that may be too wide.", "Without a U, the gap in r²SCAN of a compound with moments on an open d shell can be several times too narrow."]}}